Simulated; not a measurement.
{"material": "PtBi₂ on InGaAs₂(001)", "family": "metallic compounds on III–V and II–VI semiconductors", "design": {"semiconductor": "InGaAs2", "face": "(001)", "contact": "PtBi2"}, "name": "PtBi₂ on InGaAs₂(001)", "semiconductor": "InGaAs2", "semiconductor_face": "(001)", "contact": "PtBi2", "contact_structure": "relaxed from COD 9012345", "contact_space_group": "Pa-3", "spin": "none, so any magnetic order is left out", "terminating_element": null, "segregated_element": null, "method": "Periodic cells of alternating semiconductor and contact, each with two interfaces and its own orientation of the contact, which takes the strain. The learned potential PET-MAD chose each cell's endings and arrangement. Our DFT code then relaxed all but the semiconductor's middle in r²SCAN (PAW, 480 eV). A barrier joins r²SCAN's Fermi level to the bulk's HSE06 band edges through the electrostatic potential in that middle, with spin–orbit coupling in the valence edge. It and the interface energy are means of the cell's two interfaces. The interface energy is against the bulk semiconductor and the strained contact, whose strain energy is the learned potential's, at the chemical potentials given, which are in the middle of any range that is left free, and against the pure element for any added atoms. That with no reservoir has each cell at the potentials that favour it least, of those that the two crystals allow with the difference between the two mixed elements held as given. A relaxation has settled once its forces are under 0.12 eV/Å and the next step promises under 0.03 eV, or once they are under 0.35 eV/Å and two steps have gained under 0.03 eV.", "check_against_measurements": {"summary": "This method failed its comparison with measurements on such contacts. Against 47 published barriers of cleanly laid contacts on III–V crystals, nearly all pure metals and two on an antimony-covered face, it was 0.30 eV off (root mean square), and 0.19 eV too low on average. The difference between two contacts on one crystal was 0.22 eV off, which is worse than the 0.17 eV of predicting none, though the difference between two semiconductors under one metal did beat that. These compounds, the ordered alloys and interface energies are unchecked. So these values are this method's, and aren't known to be a real contact's.", "properties": {}}, "notes": ["arsenic's chemical potential is against its layers as r²SCAN relaxed them, which lie much further apart than in grey arsenic", "every interface is clean and at 0 K; the search lets the outer 3 to 4 Å of each crystal mix, which for a reactive metal can take up most or all of the contact, as that may be only 11 Å thick", "the search is short and can miss the lowest arrangement, and the barriers have no image lowering or band bending", "the k-mesh is shifted to leave out the zone's centre, so states at a band's very edge aren't sampled; a negative barrier means that the Fermi level lies in the band, and its size is rough", "VASP supplied the band edges' small steps from the k-mesh to the true extrema, and the spin–orbit shift", "the two mixed elements' chemical potentials differ as the energies of formation of InAs and GaAs do, or as nearly as the contact allows", "InGaAs₂ is an ordered crystal, which stands for the alloy with equal parts"], "caution": "Some of these results are doubtful; see the notes after them.", "electron_barrier_eV": 0.15, "hole_barrier_eV": 0.37, "hse06_band_gap_eV": 0.52, "interface_energy_J_per_m2": 0.62, "interface_energy_with_no_reservoir_J_per_m2": 0.8, "values_are": "means over the cells", "cells_without_a_result": 0, "barrier_standard_error_eV": 0.14, "barrier_standard_error_is": "from the 0.14 eV by which such a contact's cells usually scatter", "chemical_potentials_against_the_elements_eV": {"In": -0.36, "Ga": -0.49, "As": -0.36, "Pt": -0.4, "Bi": -0.2}, "cells": [{"contact_face": "(100)", "contact_strains_percent": [-3.0, -3.0], "area_angstrom2": 86.3, "formula": "As44Bi34Ga20In25Pt21", "electron_barrier_eV": 0.15, "hole_barrier_eV": 0.37, "interface_energy_J_per_m2": 0.62, "rough_electron_barriers_at_the_semiconductors_upper_and_lower_faces_from_the_field_in_its_middle_eV": [0.23, 0.06], "k_mesh": [4, 4, 1], "largest_force_eV_per_angstrom": 0.064, "relaxation_settled": true, "thickest_mixed_layer_angstrom": 2.0, "contact_atoms": 55, "contact_atoms_over_3.6_angstrom_from_the_semiconductors": 34, "structure_from_the_learned_potential": {"lattice_angstrom": [[4.154, 8.308, 0.0], [-8.308, 4.154, 0.0], [-4.967, -1.746, 42.191]], "species": ["Bi", "Bi", "Bi", "Bi", "Bi", "Bi", "Bi", "Bi", "Pt", "Pt", "Pt", "Pt", "As", "As", "As", "In", "In", "In", "In", "In", "As", "As", "As", "As", "As", "Ga", "Ga", "Ga", "Ga", "Ga", "As", "As", "As", "As", "As", "In", "In", "In", "In", "In", "As", "As", "As", "As", "As", "Ga", "Ga", "Ga", "Ga", "Ga", "As", "As", "As", "As", "As", "In", "In", "In", "In", "In", "As", "As", "As", "As", "As", "Ga", "Ga", "Ga", "Ga", "Ga", "As", "As", "As", "As", "As", "In", "In", "In", "In", "In", "As", "As", "As", "As", "As", "Ga", "Ga", "Ga", "Ga", "Ga", "As", "As", "As", "As", "As", "In", "Pt", "In", "In", "In", "Bi", "Bi", "In", "As", "Pt", "Pt", "Pt", "Pt", "Bi", "Bi", "Bi", "Bi", "Bi", "Bi", "Bi", "Bi", "Pt", "Pt", "Pt", "Pt", "Bi", "Bi", "Bi", "Bi", "Bi", "Bi", "Bi", "Bi", "Pt", "Pt", "Pt", "Pt", "Bi", "Bi", "Bi", "Bi", "Bi", "Bi", "Bi", "Bi", "Pt", "Pt", "Pt", "Pt"], "cartesian_positions_angstrom": [[-2.588, 7.155, -15.252], [-2.073, 10.861, -15.191], [0.061, 4.657, -14.868], [-0.571, 1.024, -14.755], [-3.171, 3.68, -13.439], [-5.669, 5.997, -13.422], [-4.934, 9.62, -13.362], [0.252, 8.094, -13.212], [-2.114, 6.27, -12.695], [-1.216, 10.426, -12.616], [1.246, 4.06, -12.347], [2.929, 7.99, -12.274], [-2.72, 8.55, -11.964], [-7.008, 4.064, -11.824], [-1.108, 4.157, -11.578], [-1.909, 1.612, -10.533], [1.989, 6.112, -10.505], [-6.457, 6.522, -10.295], [-2.096, 6.271, -10.019], [-2.026, 10.43, -9.973], [-3.934, 2.056, -8.725], [0.087, 6.307, -8.631], [-4.275, 10.359, -8.68], [-4.307, 6.246, -8.702], [-0.099, 2.068, -8.593], [-4.14, 4.15, -7.332], [-4.168, 8.313, -7.287], [0.01, -0.017, -7.289], [-0.027, 4.174, -7.289], [0.048, 8.357, -7.254], [-6.21, 4.131, -5.943], [2.061, 4.153, -5.922], [2.107, 8.31, -5.894], [-2.093, 4.174, -5.926], [-2.069, 8.311, -5.937], [-2.077, 10.385, -4.323], [-6.231, 6.231, -4.323], [2.077, 6.231, -4.323], [-2.077, 2.077, -4.323], [-2.077, 6.231, -4.323], [-4.154, 2.077, -2.726], [-4.154, 6.231, -2.726], [-4.154, 10.385, -2.726], [0.0, 2.077, -2.726], [0.0, 6.231, -2.726], [-4.154, 4.154, -1.363], [-4.154, 8.308, -1.363], [0.0, 0.0, -1.363], [0.0, 4.154, -1.363], [0.0, 8.308, -1.363], [-6.231, 4.154, 0.0], [2.077, 4.154, 0.0], [2.077, 8.308, 0.0], [-2.077, 4.154, 0.0], [-2.077, 8.308, 0.0], [-2.077, 10.385, 1.597], [-6.231, 6.231, 1.597], [2.077, 6.231, 1.597], [-2.077, 2.077, 1.597], [-2.077, 6.231, 1.597], [-4.154, 2.077, 3.195], [-4.154, 6.231, 3.195], [-4.154, 10.385, 3.195], [0.0, 2.077, 3.195], [0.0, 6.231, 3.195], [-4.154, 4.154, 4.557], [-4.154, 8.308, 4.557], [0.0, 0.0, 4.557], [0.0, 4.154, 4.557], [0.0, 8.308, 4.557], [-6.232, 4.135, 5.935], [2.076, 4.139, 5.922], [2.077, 8.301, 5.916], [-2.072, 4.154, 5.928], [-2.078, 8.327, 5.923], [2.078, 6.221, 7.51], [-2.054, 6.251, 7.51], [-2.082, 2.067, 7.516], [-6.245, 6.216, 7.529], [-2.093, 10.378, 7.57], [0.019, 6.239, 9.108], [-4.135, 6.299, 9.105], [-4.145, 2.125, 9.126], [-0.011, 1.965, 9.118], [-4.2, 10.328, 9.177], [-0.002, 4.094, 10.365], [0.032, 8.34, 10.465], [-4.164, 4.261, 10.456], [-4.151, 12.35, 10.578], [-4.189, 8.285, 10.595], [-2.047, 4.147, 11.764], [-1.987, 8.459, 11.893], [1.922, 3.9, 11.891], [-6.185, 4.191, 11.926], [2.043, 8.412, 11.997], [-1.465, 6.29, 13.23], [-2.121, 2.257, 13.316], [-0.908, 10.508, 13.327], [1.465, 5.959, 13.432], [0.696, 1.811, 13.452], [-4.442, 6.7, 14.678], [-3.95, 10.372, 14.673], [1.933, 8.635, 15.182], [-2.0, 3.827, 15.277], [-3.927, 2.341, 15.784], [-1.978, 6.275, 15.858], [-5.943, 8.736, 15.8], [-7.964, 4.563, 15.818], [-1.922, 9.002, 16.547], [-5.352, 4.55, 16.607], [0.232, 2.996, 16.715], [0.661, 6.52, 16.729], [-4.412, 11.644, 18.244], [-2.346, 5.454, 18.465], [-2.882, 1.813, 18.346], [-4.927, 8.024, 18.293], [-2.845, 9.584, 19.199], [-0.791, 3.373, 19.298], [1.3, 7.525, 19.271], [-4.957, 5.449, 19.263], [-7.563, 5.423, 20.158], [-1.286, 7.583, 20.258], [-4.976, 2.868, 20.199], [1.313, 4.935, 20.192], [-3.87, 10.116, 21.776], [-1.85, 3.919, 21.819], [1.817, 8.583, 21.8], [-4.448, 6.477, 21.818], [-8.04, 4.407, 22.712], [-1.854, 6.5, 22.783], [-5.966, 8.581, 22.736], [-3.908, 2.337, 22.735], [0.262, 2.848, 23.633], [-1.816, 9.086, 23.742], [-5.457, 4.39, 23.722], [0.751, 6.483, 23.654], [-4.506, 11.581, 25.19], [-2.306, 5.524, 25.391], [-2.924, 1.848, 25.306], [-4.87, 8.037, 25.266], [-2.843, 9.64, 26.295], [-0.791, 3.367, 26.158], [1.186, 7.557, 26.198], [-4.915, 5.483, 26.254]]}, "structure_relaxed_in_r2scan": {"lattice_angstrom": [[4.154, 8.308, 0.0], [-8.308, 4.154, 0.0], [-4.937, -1.747, 42.171]], "species": ["Bi", "Bi", "Bi", "Bi", "Bi", "Bi", "Bi", "Bi", "Pt", "Pt", "Pt", "Pt", "As", "As", "As", "In", "In", "In", "In", "In", "As", "As", "As", "As", "As", "Ga", "Ga", "Ga", "Ga", "Ga", "As", "As", "As", "As", "As", "In", "In", "In", "In", "In", "As", "As", "As", "As", "As", "Ga", "Ga", "Ga", "Ga", "Ga", "As", "As", "As", "As", "As", "In", "In", "In", "In", "In", "As", "As", "As", "As", "As", "Ga", "Ga", "Ga", "Ga", "Ga", "As", "As", "As", "As", "As", "In", "In", "In", "In", "In", "As", "As", "As", "As", "As", "Ga", "Ga", "Ga", "Ga", "Ga", "As", "As", "As", "As", "As", "In", "Pt", "In", "In", "In", "Bi", "Bi", "In", "As", "Pt", "Pt", "Pt", "Pt", "Bi", "Bi", "Bi", "Bi", "Bi", "Bi", "Bi", "Bi", "Pt", "Pt", "Pt", "Pt", "Bi", "Bi", "Bi", "Bi", "Bi", "Bi", "Bi", "Bi", "Pt", "Pt", "Pt", "Pt", "Bi", "Bi", "Bi", "Bi", "Bi", "Bi", "Bi", "Bi", "Pt", "Pt", "Pt", "Pt"], "cartesian_positions_angstrom": [[-2.616, 7.16, -15.226], [-2.103, 10.877, -15.186], [0.076, 4.63, -14.904], [-0.629, 1.001, -14.778], [-3.192, 3.642, -13.43], [-5.683, 5.974, -13.469], [-4.934, 9.614, -13.368], [0.25, 8.056, -13.217], [-2.098, 6.244, -12.679], [-1.242, 10.376, -12.632], [1.24, 4.108, -12.322], [2.924, 8.006, -12.272], [-2.717, 8.528, -11.946], [-7.016, 4.106, -11.813], [-1.104, 4.134, -11.605], [-1.93, 1.598, -10.508], [2.015, 6.132, -10.497], [-6.454, 6.506, -10.307], [-2.085, 6.241, -10.009], [-2.023, 10.466, -9.994], [-3.949, 2.07, -8.699], [0.098, 6.298, -8.623], [-4.265, 10.352, -8.673], [-4.307, 6.237, -8.695], [-0.099, 2.072, -8.589], [-4.141, 4.15, -7.317], [-4.164, 8.305, -7.288], [0.011, -0.025, -7.288], [-0.026, 4.171, -7.285], [0.039, 8.359, -7.254], [-6.212, 4.135, -5.939], [2.063, 4.152, -5.924], [2.104, 8.312, -5.898], [-2.091, 4.176, -5.922], [-2.073, 8.309, -5.935], [-2.077, 10.385, -4.323], [-6.231, 6.231, -4.323], [2.077, 6.231, -4.323], [-2.077, 2.077, -4.323], [-2.077, 6.231, -4.323], [-4.154, 2.077, -2.726], [-4.154, 6.231, -2.726], [-4.154, 10.385, -2.726], [0.0, 2.077, -2.726], [0.0, 6.231, -2.726], [-4.154, 4.154, -1.363], [-4.154, 8.308, -1.363], [0.0, 0.0, -1.363], [0.0, 4.154, -1.363], [0.0, 8.308, -1.363], [-6.231, 4.154, 0.0], [2.077, 4.154, 0.0], [2.077, 8.308, 0.0], [-2.077, 4.154, 0.0], [-2.077, 8.308, 0.0], [-2.077, 10.385, 1.597], [-6.231, 6.231, 1.597], [2.077, 6.231, 1.597], [-2.077, 2.077, 1.597], [-2.077, 6.231, 1.597], [-4.154, 2.077, 3.195], [-4.154, 6.231, 3.195], [-4.154, 10.385, 3.195], [0.0, 2.077, 3.195], [0.0, 6.231, 3.195], [-4.154, 4.154, 4.557], [-4.154, 8.308, 4.557], [0.0, 0.0, 4.557], [0.0, 4.154, 4.557], [0.0, 8.308, 4.557], [-6.23, 4.137, 5.931], [2.076, 4.137, 5.92], [2.075, 8.301, 5.908], [-2.07, 4.156, 5.922], [-2.077, 8.331, 5.916], [2.083, 6.222, 7.506], [-2.047, 6.253, 7.501], [-2.074, 2.065, 7.511], [-6.231, 6.214, 7.535], [-2.091, 10.379, 7.569], [0.021, 6.247, 9.102], [-4.116, 6.293, 9.105], [-4.136, 2.13, 9.125], [-0.008, 1.959, 9.116], [-4.197, 10.331, 9.17], [0.006, 4.094, 10.355], [0.035, 8.347, 10.464], [-4.152, 4.252, 10.462], [-4.148, 12.353, 10.582], [-4.181, 8.288, 10.586], [-2.023, 4.155, 11.765], [-1.987, 8.47, 11.877], [1.935, 3.898, 11.85], [-6.173, 4.189, 11.912], [2.047, 8.431, 12.0], [-1.472, 6.313, 13.246], [-2.066, 2.284, 13.343], [-0.926, 10.506, 13.35], [1.477, 5.946, 13.419], [0.761, 1.831, 13.443], [-4.472, 6.689, 14.752], [-3.978, 10.371, 14.67], [1.884, 8.658, 15.191], [-2.018, 3.845, 15.306], [-3.935, 2.371, 15.799], [-1.99, 6.306, 15.866], [-5.957, 8.742, 15.834], [-8.0, 4.572, 15.802], [-1.945, 9.05, 16.532], [-5.403, 4.529, 16.663], [0.213, 3.008, 16.728], [0.654, 6.544, 16.718], [-4.436, 11.636, 18.229], [-2.358, 5.425, 18.456], [-2.875, 1.787, 18.346], [-4.926, 7.988, 18.297], [-2.851, 9.57, 19.194], [-0.799, 3.361, 19.307], [1.275, 7.506, 19.274], [-4.962, 5.425, 19.291], [-7.581, 5.402, 20.148], [-1.302, 7.55, 20.251], [-4.966, 2.837, 20.212], [1.298, 4.916, 20.171], [-3.893, 10.112, 21.735], [-1.855, 3.901, 21.821], [1.797, 8.585, 21.772], [-4.456, 6.462, 21.808], [-8.055, 4.395, 22.708], [-1.859, 6.486, 22.765], [-5.976, 8.566, 22.698], [-3.93, 2.327, 22.751], [0.26, 2.842, 23.624], [-1.861, 9.08, 23.718], [-5.462, 4.394, 23.738], [0.752, 6.481, 23.634], [-4.517, 11.594, 25.184], [-2.306, 5.506, 25.346], [-2.887, 1.835, 25.264], [-4.892, 8.052, 25.237], [-2.849, 9.65, 26.284], [-0.776, 3.372, 26.143], [1.151, 7.564, 26.179], [-4.915, 5.476, 26.241]]}}], "notes_on_the_results": {"notes": ["at electron barriers under 0.17 eV the Fermi level is inside r²SCAN's own conduction band, whose electrons may hold the barrier up", "in its cell the two crystals have mixed, so the interface isn't abrupt: the barrier there is that of the mixed layer found, and not of the contact's own crystal and face, and the interface energy includes the heat of that reaction, as far as this thin cell and short search let it go", "the search could add or remove atoms at the chemical potentials given, as if from a reservoir, and the interface energy includes what that gained; had the two crystals been their only source, with pure elements left over or the alloy's proportions shifted, the same cells would give 0.80 J/m², or less if those elements reacted in turn", "along (001) this ordered alloy is a stack of pure planes, and the search tried only three of each face's four endings, so which parent compound's layer meets the contact, and a surplus of up to a plane, may come from that limit or from only a slight preference", "the calculated gap is 0.2 to 0.4 eV narrower than the measured one"]}, "run_times": ["structure search with the learned potential PET-MAD (144 atoms): 414 s on 16 vCPUs (Intel Xeon).", "r²SCAN relaxation in our DFT code (144 atoms): 261 s on 16 vCPUs (Intel Xeon).", "r²SCAN single point in our DFT code (144 atoms): 851 s on 60 vCPUs (Intel Xeon)."]}